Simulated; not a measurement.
{"formula": "AuSbOS", "space_group": "P2_1", "property": "Bader charges", "method": {"name": "r²SCAN, with Bader's analysis of the density", "program": "our DFT code", "known_error": "In our tests on over 100 crystals, our DFT code's and VASP's mean charges of an element differed by 0.01 e in the median, and by about 0.3 e at most, in perchlorates, where our DFT code's match a calculation with all the electrons."}, "notes": ["Sites are numbered by element in the order of the structure's list, and are given only where an element's atoms differ by 0.05 e or more.", "A Bader charge is not an oxidation state: in a salt it's usually smaller, and in an alloy it also counts how the atoms share the space.", "Our own script averages the atoms' charges, and gives any maximum of the density on a bond between two like atoms of a non-metal or metalloid to those atoms.", "The values leave out spin–orbit coupling.", "The remaining notes are on the crystal's structure and ground state.", "In our tests on compounds of Rh, Ir, Pd, Pt or Au with oxygen or a halogen, the gap in r²SCAN was typically 30 to 50% narrower than HSE06's, which may itself be too wide.", "With spin–orbit coupling a gap in r²SCAN is usually too narrow, so it needn't be nearer the real one than the gap without."], "caution": "The crystal's structure or ground state is in some doubt; see the notes after the results.", "values": {"mean_charges_e": {"Au": 0.14, "Sb": 1.71, "O": -1.28, "S": -0.56}, "charges_of_unlike_sites_e": {"Sb1": 1.93, "Sb2": 1.48}, "mean_basin_volumes_Å3": {"Au": 28.6, "Sb": 24.9, "O": 15.5, "S": 23.1}}, "structure": {"cell": {"a": 6.814, "b": 4.277, "c": 13.51, "beta": 102.5}, "sites": [["Au", "2a", 0.0589, 0, 0.1747], ["Au", "2a", 0.3298, 0.2059, -0.0047], ["Sb", "2a", 0.0282, 0.2358, 0.4083], ["Sb", "2a", 0.4317, 0.3714, 0.7138], ["O", "2a", 0.0142, 0.2018, 0.5553], ["O", "2a", 0.2629, 0.7151, 0.6438], ["S", "2a", 0.2046, 0.1693, 0.8225], ["S", "2a", 0.3538, 0.2556, 0.1675]], "relaxed_in": "r²SCAN", "starting_structure": "a calculated one from the Open Quantum Materials Database"}, "ground_state": {"method": "r²SCAN", "program": "our DFT code", "energy_above_hull_meV_per_atom": 49, "magnetic_order": "none"}, "notes_on_the_results": {"notes": ["The basins leave out 4% of the cell, where the density is under 0.001 electrons per bohr³.", "The remaining notes are on the crystal's structure and ground state.", "The crystal's relaxation moved far from the starting structure."]}, "run_times": {"this_property": ["Our DFT code, r²SCAN single point with Bader charges (16 atoms, 120 k-points): 25 s on 16 vCPUs (AMD EPYC)."]}}